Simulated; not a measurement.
{"series": "Interstitials at interface 2, in a stack of orthorhombic Hf₀.₅Zr₀.₅O₂ between TiN(111) electrodes, by the element", "what_changes": "the element", "about": "These values are gathered from the members' own records, and the series may have further members that aren't given here. A pair of members is compared in the methods that have both. The methods disagree on it if two put it in opposite orders, each by more than any stated margin, and it's otherwise too close to tell if one is within that margin. Signs are counted likewise. A percentage is null where the mean size is within the margin. Agreement between methods doesn't show that they're right.", "quantities": [{"quantity": "the formation energy at the electrode's Fermi level, with atoms from their elements, in eV", "methods_and_checks": ["Plane-wave PAW DFT, with waves that fade out about a cutoff of 510 eV and end at 561, a shifted 2×2×1 k-mesh and 0.2 eV of Gaussian smearing, extrapolated to none. The meta-GGA r²SCAN relaxed all the atoms, and so did the screened hybrid HSE06 for a defect that was put over 3.5 Å into the oxide. The other values, with the meta-GGA LAK's and the GGA PBEsol's, are single points on r²SCAN's structures. Each functional's last run had a search for lower electronic states, and a free spin unless a note says otherwise. A hybrid gives the oxide the widest gap of these, and is the least suited to the metal. Against 10 measured barriers for electrons, in stacks with stoichiometric interfaces, HSE06 was 1.34 eV off on average (42% of their size), mostly too low. That failed our check, as it did no better between like cases than predicting no change. Against 8 measured barriers for electrons, in stacks with oxidised interfaces, HSE06 was 0.80 eV off on average (25% of their size), mostly too low. That failed our check, as it did no better between like cases than predicting no change. A defect's shift of the barrier had the measured sign in 9 of 9 cases in HSE06, as a median over sites, though 7 of those medians were under 0.1 eV. No formation energy or size of a shift was checked. The cell is neutral, so any charge on the defect comes from the electrodes, whose Fermi level sets it. Every value is for this cell's 6.3 × 10¹³ defects per cm², with no correction to a lone defect. Inside the oxide that density favours smaller charges, lowers a positive defect's levels and raises a negative one's. No value has vibrations or temperature."], "members": [{"member": "H, 1.8 Å from the electrode's outer plane at interface 2", "note": "In HSE06, LAK, r²SCAN and PBEsol the oxide's inner atoms hold a little charge at the Fermi level, in the tails of the electrode's states or in states of their own. With a free spin HSE06 makes a false magnet of this electrode (0.10 μB on its average atom), so its values here have no spin. In LAK the spins of far atoms differ from the clean stack's, which adds noise to that energy.", "HSE06": -0.78, "LAK": -0.68, "r²SCAN": -0.73, "PBEsol": -0.74}, {"member": "O, 1.2 Å from the electrode's outer plane at interface 2", "note": "In HSE06, LAK, r²SCAN and PBEsol the oxide's inner atoms hold a little charge at the Fermi level, in the tails of the electrode's states or in states of their own. With a free spin HSE06 makes a false magnet of this electrode (0.10 μB on its average atom), so its values here have no spin.", "HSE06": -5.5, "LAK": -5.79, "r²SCAN": -5.83, "PBEsol": -5.44}], "agreement": {"margin": 0.05, "all methods": {"on_each_member's_sign": {"agree": 2, "disagree": 0}, "on_each_pair's_order": {"agree": 1, "disagree": 0}}, "LAK against HSE06": {"on_each_member's_sign": {"agree": 2, "disagree": 0}, "on_each_pair's_order": {"agree": 1, "disagree": 0}, "mean_difference": -0.095, "mean_absolute_difference_as_percent_of_the_mean_size": 6.2, "mean_absolute_difference_in_changes_between_members_as_percent_of_their_mean_size": 8.3}, "r²SCAN against HSE06": {"on_each_member's_sign": {"agree": 2, "disagree": 0}, "on_each_pair's_order": {"agree": 1, "disagree": 0}, "mean_difference": -0.14, "mean_absolute_difference_as_percent_of_the_mean_size": 6.1, "mean_absolute_difference_in_changes_between_members_as_percent_of_their_mean_size": 8.1}, "PBEsol against HSE06": {"on_each_member's_sign": {"agree": 2, "disagree": 0}, "on_each_pair's_order": {"agree": 1, "disagree": 0}, "mean_difference": 0.05, "mean_absolute_difference_as_percent_of_the_mean_size": 1.6, "mean_absolute_difference_in_changes_between_members_as_percent_of_their_mean_size": 0.4}}}, {"quantity": "the shift of the electron barrier at the nearer interface, in eV", "methods_and_checks": ["Plane-wave PAW DFT, with waves that fade out about a cutoff of 510 eV and end at 561, a shifted 2×2×1 k-mesh and 0.2 eV of Gaussian smearing, extrapolated to none. The meta-GGA r²SCAN relaxed all the atoms, and so did the screened hybrid HSE06 for a defect that was put over 3.5 Å into the oxide. The other values, with the meta-GGA LAK's and the GGA PBEsol's, are single points on r²SCAN's structures. Each functional's last run had a search for lower electronic states, and a free spin unless a note says otherwise. A hybrid gives the oxide the widest gap of these, and is the least suited to the metal. Against 10 measured barriers for electrons, in stacks with stoichiometric interfaces, HSE06 was 1.34 eV off on average (42% of their size), mostly too low. That failed our check, as it did no better between like cases than predicting no change. Against 8 measured barriers for electrons, in stacks with oxidised interfaces, HSE06 was 0.80 eV off on average (25% of their size), mostly too low. That failed our check, as it did no better between like cases than predicting no change. A defect's shift of the barrier had the measured sign in 9 of 9 cases in HSE06, as a median over sites, though 7 of those medians were under 0.1 eV. No formation energy or size of a shift was checked. The cell is neutral, so any charge on the defect comes from the electrodes, whose Fermi level sets it. Every value is for this cell's 6.3 × 10¹³ defects per cm², with no correction to a lone defect. Inside the oxide that density favours smaller charges, lowers a positive defect's levels and raises a negative one's. No value has vibrations or temperature."], "members": [{"member": "H, 1.8 Å from the electrode's outer plane at interface 2", "note": "In HSE06, LAK, r²SCAN and PBEsol the oxide's inner atoms hold a little charge at the Fermi level, in the tails of the electrode's states or in states of their own. With a free spin HSE06 makes a false magnet of this electrode (0.10 μB on its average atom), so its values here have no spin. In LAK the spins of far atoms differ from the clean stack's, which adds noise to that energy.", "HSE06": 0.06, "LAK": 0.04, "r²SCAN": 0.05, "PBEsol": 0.04}, {"member": "O, 1.2 Å from the electrode's outer plane at interface 2", "note": "In HSE06, LAK, r²SCAN and PBEsol the oxide's inner atoms hold a little charge at the Fermi level, in the tails of the electrode's states or in states of their own. With a free spin HSE06 makes a false magnet of this electrode (0.10 μB on its average atom), so its values here have no spin.", "HSE06": -0.01, "LAK": -0.02, "r²SCAN": -0.02, "PBEsol": -0.01}], "agreement": {"margin": 0.02, "all methods": {"on_each_member's_sign": {"agree": 1, "disagree": 0, "too_close_to_tell": 1}, "on_each_pair's_order": {"agree": 1, "disagree": 0}}, "LAK against HSE06": {"on_each_member's_sign": {"agree": 1, "disagree": 0, "too_close_to_tell": 1}, "on_each_pair's_order": {"agree": 1, "disagree": 0}, "mean_difference": -0.015, "mean_absolute_difference_as_percent_of_the_mean_size": 42.9, "mean_absolute_difference_in_changes_between_members_as_percent_of_their_mean_size": 14.3}, "r²SCAN against HSE06": {"on_each_member's_sign": {"agree": 1, "disagree": 0, "too_close_to_tell": 1}, "on_each_pair's_order": {"agree": 1, "disagree": 0}, "mean_difference": -0.01, "mean_absolute_difference_as_percent_of_the_mean_size": 28.6, "mean_absolute_difference_in_changes_between_members_as_percent_of_their_mean_size": 0.0}, "PBEsol against HSE06": {"on_each_member's_sign": {"agree": 1, "disagree": 0, "too_close_to_tell": 1}, "on_each_pair's_order": {"agree": 1, "disagree": 0}, "mean_difference": -0.01, "mean_absolute_difference_as_percent_of_the_mean_size": 28.6, "mean_absolute_difference_in_changes_between_members_as_percent_of_their_mean_size": 28.6}}}]}